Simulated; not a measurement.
{"formula": "PdSeO4", "space_group": "C2/c", "property": "lattice thermal conductivity", "of": {"temperature_K": 600}, "method": {"name": "the phonons' Boltzmann equation with three-phonon, four-phonon and isotope scattering, and wave-like tunnelling between branches, on forces from r²SCAN", "program": "The DFT code, phono3py 4.13 and FourPhonon 1.3, with our own scripts for the force constants", "known_error": "In our test of r²SCAN near 300 K on 7 crystals with such strongly damped phonons, it was typically a factor of 1.4 from the measured value, and mostly too low."}, "notes": ["The crystal is taken as perfectly ordered, and any mixing of its elements on one kind of site, as in a solid solution, would usually lower the conductivity, and greatly if their masses differ widely.", "The conductivity is a mean over directions, for the perfect lattice as it is at 0 K, whether or not that survives to this temperature.", "The force constants were fitted to the forces in 118 randomly displaced supercells, with Born charges found by perturbation theory with r²SCAN.", "The strongest bonds set the cubic forces' share, which says little of a loosely held atom.", "The carriers' medians are weighted by the heat that each mode carries, and that of the free path needn't be the product of the other two. These medians follow whichever modes still carry the heat, so more scattering can raise them.", "The carriers' speed along a direction is only its part that way, and the figures that name no direction are of the mean.", "Branches are counted from the lowest at each wavevector.", "The phonons' mesh has 882 wavevectors, and a listed mode's share of the heat is that of all its equivalent wavevectors together. The modes nearest Γ also stand for the longer waves that the mesh misses, so their shares, and those of the lowest frequencies, depend on the mesh. The four-phonon rates are sampled at random, so the lifetime and share of a mode that is scattered mostly that way can be far off.", "Tunnelling between branches is in the conductivity, and is left out of the shares of the heat and of the medians.", "The grains' walls are taken to scatter every phonon. The values by axis within one grain have the bulk crystal's tunnelling.", "An element's sites are numbered in the order in which the structure lists them.", "Wavevectors q are in the reciprocal axes of the conventional cell.", "The remaining notes are on the crystal's structure and ground state.", "In our tests on compounds of Rh, Ir, Pd, Pt or Au with oxygen or a halogen, the gap in r²SCAN was typically 30 to 50% narrower than HSE06's, which may itself be too wide."], "caution": "Some of these results are doubtful; see the notes after them.", "values": {"conductivity_W_per_m_K": 2.2, "conductivity_by_axis_W_per_m_K": {"a": 3.0, "b": 0.97, "c": 2.8}, "principal_conductivities_W_per_m_K": [0.97, 2.3, 3.3], "isotopically_pure_conductivity_W_per_m_K": 2.2, "conductivity_in_100_nm_grains_W_per_m_K": 1.9, "conductivity_by_axis_within_one_100_nm_grain_W_per_m_K": {"a": 2.5, "b": 0.87, "c": 2.4}, "frequency_below_which_heat_is_carried_in_100_nm_grains_cm-1": {"50%": 62, "90%": 225}, "percent_of_heat_by_the_lowest_three_branches_in_100_nm_grains": 55, "lattice_thermal_diffusivity_mm2_per_s": 0.9, "isochoric_heat_capacity_MJ_per_m3_K": 2.45, "heat_carriers": {"median_free_path_nm": 7.9, "median_speed_km_per_s": 2.5, "median_lifetime_ps": 3.1, "percent_of_heat_capacity_that_carries_half_the_heat": 1.4}, "heat_carriers_along_the_best_direction": {"median_speed_km_per_s": 2.4, "median_lifetime_ps": 5.1, "percent_of_heat_capacity_that_carries_half_the_heat": 0.5}, "heat_carriers_along_the_worst_direction": {"median_speed_km_per_s": 1.3, "median_lifetime_ps": 2.9, "percent_of_heat_capacity_that_carries_half_the_heat": 0.72}, "frequency_below_which_heat_is_carried_cm-1": {"50%": 47, "90%": 213}, "percent_of_heat_by_frequency_cm-1": {"0 to 50": 53, "50 to 100": 15, "100 to 150": 13, "150 to 200": 7, "200 to 250": 6, "250 to 300": 2, "over 300": 4}, "percent_of_heat_by_branch": {"1": 18, "2": 20, "3": 25, "4": 4, "5": 4, "6": 4, "7 to 36": 25}, "modes_that_carry_the_most_heat": [{"branch": 3, "at": "q = (0, 0, 1/7)", "equivalent_wavevectors": 2, "frequency_cm-1": 24, "speed_km_per_s": 4.7, "lifetime_ps": 33, "percent_of_heat": 3.9}, {"branch": 3, "at": "q = (1/7, 0, 0)", "equivalent_wavevectors": 2, "frequency_cm-1": 24, "speed_km_per_s": 4.6, "lifetime_ps": 27, "percent_of_heat": 3.0}, {"branch": 3, "at": "q = (0, 1/9, 1/7)", "equivalent_wavevectors": 4, "frequency_cm-1": 28, "speed_km_per_s": 3.8, "lifetime_ps": 15, "percent_of_heat": 2.0}, {"branch": 3, "at": "q = (1/7, 1/9, −1/7)", "equivalent_wavevectors": 4, "frequency_cm-1": 43, "speed_km_per_s": 4.7, "lifetime_ps": 8.4, "percent_of_heat": 1.6}, {"branch": 2, "at": "q = (1/7, 1/9, 0)", "equivalent_wavevectors": 4, "frequency_cm-1": 20, "speed_km_per_s": 2.9, "lifetime_ps": 21, "percent_of_heat": 1.6}, {"branch": 2, "at": "q = (1/7, 0, 0)", "equivalent_wavevectors": 2, "frequency_cm-1": 15, "speed_km_per_s": 2.6, "lifetime_ps": 41, "percent_of_heat": 1.4}, {"branch": 3, "at": "q = (1/7, 0, −1/7)", "equivalent_wavevectors": 2, "frequency_cm-1": 41, "speed_km_per_s": 5.0, "lifetime_ps": 11, "percent_of_heat": 1.4}, {"branch": 3, "at": "q = (1/7, 1/9, 0)", "equivalent_wavevectors": 4, "frequency_cm-1": 30, "speed_km_per_s": 3.6, "lifetime_ps": 10, "percent_of_heat": 1.2}], "heat_capacity_weighted_anharmonic_linewidth_percent_of_frequency": 7.5, "that_linewidth_without_four_phonon_scattering_percent": 3.2, "cubic_forces_at_classical_thermal_displacements_percent_of_harmonic": 23, "four_phonon_percent_of_heat_carrying_phonons_scattering": 45, "tunnelling_percent_of_conductivity": 21}, "structure": {"cell": {"a": 7.961, "b": 5.883, "c": 7.925, "beta": 96.81}, "sites": [["Pd", "4c", 0.25, 0.25, 0], ["Se", "4e", 0, 0.0712, 0.25], ["O", "8f", 0.0186, 0.2311, 0.0799], ["O", "8f", 0.1766, 0.0809, 0.7827]], "relaxed_in": "r²SCAN", "starting_structure": "a calculated one from the Materials Project"}, "ground_state": {"method": "r²SCAN", "program": "dft", "energy_above_hull_meV_per_atom": 77, "magnetic_order": "none"}, "notes_on_the_results": {"notes": ["The direction of the lowest principal value lies along b.", "The conductivity would be 93% higher without four-phonon scattering, and unchanged in the relaxation-time approximation. The rise without four-phonon scattering is more than those collisions' share suggests, partly since it rests on modes with little other scattering, which are sampled coarsely.", "Our own correction for the longest sound waves, which phono3py's mesh samples poorly, gives 8% of the conductivity.", "Tunnelling isn't calculated again for the mean values without four-phonon scattering, with one isotope of each element and in grains, but is held at 0.47 W/(m K).", "By the fitted force constants, the lowest optical mode at Γ is 100 cm⁻¹, moving the atoms mostly along b, with 73% of its kinetic energy on Pd and 22% on O (13% on O1); and the lowest mode of the waves that double the cell, at q = (1/2, 1/2, 0), is 19 cm⁻¹, with 39% of its kinetic energy on Se, 37% on O (22% on O2 and 15% on O1) and 24% on Pd. Under 40 cm⁻¹ the fit can be off by tens of cm⁻¹, and can hide a weak instability.", "At 600 K its phonons are strongly damped. Heat then also shifts their frequencies, which is left out, and can change the value by a third or more.", "A separate calculation of its harmonic spectrum, by frozen waves, found no imaginary mode at its own wavevectors.", "The remaining notes are on the crystal's structure and ground state.", "Learned potentials relaxed some other structures of this formula and put them higher, and DFT didn't calculate them, so one may still be lower."]}, "run_times": {"this_property": ["Drawing of randomly displaced supercells: 2 s on 4 vCPUs (AMD EPYC).", "r²SCAN single point, 106 runs: from 7 s (48 atoms, 2×2×2 k-mesh) to 26 s (60 atoms, 18 k-points) on 16 vCPUs (AMD EPYC), summing to 24 min.", "r²SCAN single point, 16 runs (36 atoms): from 16 s (2×2×2 k-mesh) to 39 s (12 k-points) on 4 vCPUs (AMD EPYC), summing to 7.1 min.", "r²SCAN DFPT permittivity and Born charges with their ground state (12 atoms, 96 k-points, further k-points of its own for the field's response): 27 s on 16 vCPUs (AMD EPYC).", "phono3py and FourPhonon, phonon Boltzmann transport with three-phonon scattering and randomly sampled four-phonon processes, after a fit of force constants to given forces (12 atoms, 882 three-phonon q-points): 7.5 min on 16 vCPUs (Intel Xeon).", "Together these used 9.0 vCPU-hours."]}}